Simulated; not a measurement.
{"series": "A molecule parts over two of the surface's atoms (the proton's relay: none; the surface: fluorinated bixbyite Y₂O₃(111), with 3.1 bridging F per nm²; the site: 2; the cation's halogens: F; the atoms to which its halves are drawn: Y and O)", "what_changes": "the etchant", "about": "These values are gathered from the members' own records, and the series may have further members that aren't given here. A pair of members is compared in the methods that have both. The methods disagree on it if two put it in opposite orders, each by more than any stated margin, and it's otherwise too close to tell if one is within that margin. Signs are counted likewise. A percentage is null where the mean size is within the margin. Agreement between methods doesn't show that they're right.", "quantities": [{"quantity": "the largest rise on the whole way from the reactants to the products, any desorption included, in eV", "methods_and_checks": ["Plane-wave PAW DFT on slabs in VASP 6.6.1, with no zero-point terms. A learned potential proposed the structures, r²SCAN+rVV10 converged them, and any other method is a single point on those. This sort of step hasn't been checked against measurements. Where 17 saddles from the same search were set against experiments, mostly for small molecules on silicon and metals, r²SCAN+rVV10's energy from the gas was off by 0.38 eV on average (70% of their mean size), and too low in 16. These checks, and any counts of repeated searches, are from calculations in our DFT code, another code. The quickest 26 of 28 steps that were searched afresh in both codes had the same sort of outcome, though in one a search found only a part of the path. Their r²SCAN+rVV10 barriers and other energies differed by a mean 0.018 eV (under 2%), and by at most 0.05 eV but for two reaction energies (0.13 and 0.28 eV), whose searches probably found different products. The other 2 weren't compared. RPBE has no dispersion term, so can put a state that dispersion binds, as it does a large adsorbed molecule, far too high. The methods' agreement is therefore also counted without it."], "members": [{"member": "HCl", "note": "No saddle was found. In its path's product the new halogen lies nearer to a second cation, Y108.", "r²SCAN+rVV10": 0.0}, {"member": "HF", "note": "No saddle was found. In its path's product the new halogen lies nearer to a second cation, Y108.", "r²SCAN+rVV10": 0.0}]}, {"quantity": "the reaction energy, in eV", "methods_and_checks": ["Plane-wave PAW DFT on slabs in VASP 6.6.1, with no zero-point terms. A learned potential proposed the structures, r²SCAN+rVV10 converged them, and any other method is a single point on those. This sort of step hasn't been checked against measurements. Where 17 saddles from the same search were set against experiments, mostly for small molecules on silicon and metals, r²SCAN+rVV10's energy from the gas was off by 0.38 eV on average (70% of their mean size), and too low in 16. These checks, and any counts of repeated searches, are from calculations in our DFT code, another code. The quickest 26 of 28 steps that were searched afresh in both codes had the same sort of outcome, though in one a search found only a part of the path. Their r²SCAN+rVV10 barriers and other energies differed by a mean 0.018 eV (under 2%), and by at most 0.05 eV but for two reaction energies (0.13 and 0.28 eV), whose searches probably found different products. The other 2 weren't compared. RPBE has no dispersion term, so can put a state that dispersion binds, as it does a large adsorbed molecule, far too high. The methods' agreement is therefore also counted without it."], "members": [{"member": "HCl", "note": "In its path's product the new halogen lies nearer to a second cation, Y108. Its path ends as *YF–Cl + H (on 1 O), where Cl127 is shared with Y108 and Y109.", "r²SCAN+rVV10": -1.99, "HSE06-D3(BJ)": -2.0, "rev-vdW-DF2": -1.72, "RPBE": -1.14}, {"member": "HF", "note": "In its path's product the new halogen lies nearer to a second cation, Y108. Its path ends as *YF–F + H (on 1 O), where F127 is shared with Y108 and Y109.", "r²SCAN+rVV10": -1.73, "HSE06-D3(BJ)": -1.57, "rev-vdW-DF2": -1.49, "RPBE": -1.02}], "agreement": {"margin": 0.03, "all methods but RPBE": {"on_each_member's_sign": {"agree": 2, "disagree": 0}, "on_each_pair's_order": {"agree": 1, "disagree": 0}}, "all methods": {"on_each_member's_sign": {"agree": 2, "disagree": 0}, "on_each_pair's_order": {"agree": 1, "disagree": 0}}, "HSE06-D3(BJ) against r²SCAN+rVV10": {"on_each_member's_sign": {"agree": 2, "disagree": 0}, "on_each_pair's_order": {"agree": 1, "disagree": 0}, "mean_difference": 0.075, "mean_absolute_difference_as_percent_of_the_mean_size": 4.6, "mean_absolute_difference_in_changes_between_members_as_percent_of_their_mean_size": 65.4}, "rev-vdW-DF2 against r²SCAN+rVV10": {"on_each_member's_sign": {"agree": 2, "disagree": 0}, "on_each_pair's_order": {"agree": 1, "disagree": 0}, "mean_difference": 0.255, "mean_absolute_difference_as_percent_of_the_mean_size": 13.7, "mean_absolute_difference_in_changes_between_members_as_percent_of_their_mean_size": 11.5}, "RPBE against r²SCAN+rVV10": {"on_each_member's_sign": {"agree": 2, "disagree": 0}, "on_each_pair's_order": {"agree": 1, "disagree": 0}, "mean_difference": 0.78, "mean_absolute_difference_as_percent_of_the_mean_size": 41.9, "mean_absolute_difference_in_changes_between_members_as_percent_of_their_mean_size": 53.8}}}]}